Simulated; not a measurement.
{"material": "amorphous B₇₀Ca₃₀ oxide", "nominal_atomic_percent": {"B": 29.79, "Ca": 12.77, "O": 57.45}, "how_its_cells_were_made": "The learned potential PET-MAD-S 1.6 cooled 6 melts of about 101 atoms (starting temperature 2500 to 2900 K) at 69 to 80 K/ps, with its pressure corrected to DFT's, to 45% of their starting temperature, and then to 300 K in a few ps. VASP, in r²SCAN+rVV10 without spin, then relaxed each glass's atoms and volume at 0 K. Springs kept the hot anions from pairing. So fast a quench leaves more disorder than a real glass has, and the composition may really crystallise or unmix.", "cell": "Number 2 of 6. One cell's values scatter about the glass's.", "atoms_in_the_cell": {"B": 30, "Ca": 13, "O": 58}, "structure": {"method": "A learned potential's quench, last relaxed in r²SCAN+rVV10 by our DFT code.", "cubic_cell_side_angstrom": 10.601, "positions_angstrom": {"B": [[7.13, 4.89, 1.65], [0.59, 9.57, 2.13], [3.05, 9.49, 4.79], [7.77, 9.08, 5.7], [6.01, 3.27, 3.37], [3.38, 0.78, 6.28], [10.03, 0.23, 0.06], [4.36, 4.39, 6.93], [5.95, 5.33, 10.04], [9.44, 8.33, 7.57], [7.65, 3.14, 5.24], [0.25, 3.4, 3.55], [9.11, 1.17, 5.19], [1.05, 2.81, 1.26], [9.43, 3.78, 1.61], [10.43, 1.39, 8.62], [0.81, 6.93, 7.67], [0.82, 1.21, 6.32], [5.41, 10.51, 1.29], [6.89, 0.23, 7.29], [5.89, 1.44, 10.16], [3.15, 10.02, 2.31], [4.68, 6.43, 8.21], [4.85, 1.93, 7.0], [2.73, 5.8, 2.32], [3.98, 8.23, 8.53], [7.01, 7.43, 1.5], [8.76, 5.19, 6.27], [8.15, 1.04, 9.35], [4.74, 7.21, 2.55]], "Ca": [[5.82, 0.38, 4.44], [2.52, 6.91, 10.31], [0.88, 4.25, 6.92], [7.33, 3.49, 8.04], [2.9, 3.07, 4.35], [9.22, 5.88, 9.59], [3.9, 3.64, 0.95], [2.99, 0.68, 9.8], [6.97, 8.8, 9.55], [7.13, 6.3, 4.31], [0.09, 7.88, 5.05], [3.29, 6.52, 5.4], [8.4, 9.78, 2.54]], "O": [[5.89, 0.07, 10.56], [4.02, 10.39, 1.31], [8.32, 4.29, 1.01], [9.64, 3.82, 2.98], [0.23, 8.23, 7.5], [4.77, 2.14, 10.22], [3.48, 7.0, 1.98], [1.94, 9.62, 1.84], [0.72, 1.76, 7.62], [4.7, 5.71, 9.52], [7.52, 6.26, 2.03], [5.0, 5.64, 7.07], [6.79, 4.28, 2.91], [1.21, 6.38, 6.5], [1.18, 2.79, 2.67], [3.17, 4.3, 6.32], [3.32, 7.06, 8.08], [0.59, 3.53, 4.82], [6.76, 9.87, 6.31], [6.23, 1.4, 7.18], [6.63, 2.64, 4.48], [5.95, 4.89, 0.75], [7.05, 5.39, 9.28], [7.71, 0.01, 8.36], [8.66, 2.39, 5.76], [7.85, 8.26, 0.88], [9.24, 4.75, 7.47], [8.71, 7.82, 8.55], [5.66, 7.72, 1.6], [3.78, 1.16, 7.64], [8.7, 0.35, 10.48], [8.38, 0.52, 4.32], [0.31, 0.54, 9.61], [2.2, 5.24, 1.19], [10.41, 3.27, 0.77], [7.54, 8.55, 4.5], [8.96, 8.92, 6.39], [0.77, 6.29, 8.88], [2.05, 1.17, 5.78], [10.52, 8.83, 2.98], [7.09, 1.94, 9.72], [9.1, 6.21, 5.51], [4.81, 2.88, 2.95], [5.03, 6.96, 3.82], [7.57, 4.43, 5.74], [9.17, 1.85, 8.65], [5.07, 3.32, 7.39], [4.36, 1.71, 5.63], [2.28, 8.44, 4.74], [3.42, 9.11, 9.32], [2.03, 2.36, 0.49], [3.62, 10.0, 5.94], [2.74, 5.27, 3.54], [3.53, 10.17, 3.61], [10.42, 10.43, 1.29], [6.22, 10.54, 2.32], [10.35, 0.73, 5.64], [5.32, 7.8, 8.34]]}}, "density": {"method": "The volume that VASP's r²SCAN+rVV10 gave after the learned potential's quench.", "known_error": "It was 4% from the measured density (root mean square) in 45 oxide glasses and dense films.", "g_per_cm3": 2.47}, "thermal_conductivity": {"method": "Calculated by the harmonic theory of Allen and Feldman, in r²SCAN+rVV10 without spin, by our plane-wave PAW DFT code. That relaxed the cell's atoms again at its volume, to 0.003 eV/Å, and found its force constants by perturbation theory, at 500 eV and Γ. They were interpolated to 4×4×4 wavevectors, with the long-ranged forces of the Born charges. A mode's diffusivity sums its couplings to the others by the heat flux, and we gave that sum's delta function a Gaussian's standard deviation of 1.7 meV, which is four spacings of the lower half of the modes. The modes have Bose–Einstein statistics, and the structure is frozen at every temperature. Anharmonicity, the long free paths of sound waves, any electrons' heat and a film's interfaces are left out.", "known_error": "It usually reads low, and it failed its check on films. For about 55 bulk oxide glasses at room temperature, it gave a median 0.8 of the measured value, and 0.65 to 1.1 for eight in ten. About a quarter of those were measured as diffusivities, which we multiplied by our own heat capacities. For 19 oxide and nitride films the median was 0.8 too, but that range was 0.5 to 1.6, and it predicted the changes between one laboratory's films no better than assuming none. In–Zn and In–Ga–Zn oxides read 0.45 to 0.75, and no oxide of Hf or Zr could be checked. Other temperatures are nearly unchecked, and the cold values can be much lower still, as Si₃N₄'s was at 100 K.", "at_300_k_w_per_m_k": 0.725, "along_x_y_and_z_at_300_k_w_per_m_k": [0.879, 0.572, 0.726], "by_temperature_w_per_m_k": {"100 K": 0.396, "150 K": 0.526, "200 K": 0.612, "250 K": 0.676, "300 K": 0.725, "400 K": 0.8, "500 K": 0.852, "600 K": 0.89}}, "dielectric_response": {"method": "Perturbation theory in r²SCAN+rVV10 by our DFT code, on a shifted 2×2×2 mesh, with the ions' part from the harmonic modes at Γ. One soft mode can dominate that part in a cell.", "known_error": "These weren't themselves checked against measurements. In 356 oxide cells both constants were a median 2% above those of a method in VASP, whose static constant erred by about 25% against measured oxides. That one was 1.6 to 1.8 times too high for five of nine films with much La or Zr, and only 0.4 to 0.6 of the four highest measured constants, those of Nb₂O₅, SrTa₂O₆, LaLuO₃ and a bismuth borate.", "electronic_dielectric_constant": 2.55, "static_dielectric_constant": 6.58, "mean_born_charges_e": {"B": 2.18, "Ca": 2.38, "O": -1.66}}, "run_times": ["r²SCAN+rVV10 relaxation, perturbation theory with a field and Allen–Feldman sums in our DFT code (101 atoms): 387 s on 16 vCPUs (AMD EPYC)."]}